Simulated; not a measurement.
{"formula": "LaAgI4", "space_group": "C2/m", "property": "band gap", "method": {"name": "HSE06, without phonons or spin–orbit coupling, but for the values that name the coupling", "program": "dft", "known_error": "In our tests on 80 compounds of Cu or Ag, HSE06 missed the measured gap by 0.35 eV on average, and was usually too narrow."}, "notes": ["The change that spin–orbit coupling makes to the gap is from HSE06 made self-consistent with it.", "Coordinates of k are in the reciprocal axes of the conventional cell."], "values": {"band_gap_eV": 2.52, "gap_type": "indirect, but nearly direct", "valence_top_at": "zone-boundary point k = (1, 0, −0.5)", "conduction_bottom_at": "zone-boundary point k = (1, 0, 0)", "least_direct_gap_eV": 2.53, "least_direct_gap_at": "zone-boundary point k = (1, 0, −0.5)", "band_gap_with_spin_orbit_eV": 2.44, "least_direct_gap_with_spin_orbit_eV": 2.45}, "structure": {"cell": {"a": 15.804, "b": 4.507, "c": 7.439, "beta": 116.34}, "sites": [["Ag", "2a", 0, 0, 0], ["La", "2d", 0, 0.5, 0.5], ["I", "4i", 0.1353, 0, 0.469], ["I", "4i", 0.3777, 0, 0.0344]], "relaxed_in": "r²SCAN+rVV10", "starting_structure": "a calculated one from the Alexandria database"}, "ground_state": {"method": "r²SCAN+rVV10", "program": "dft", "energy_above_hull_meV_per_atom": 70, "band_gap_eV": 1.99, "band_gap_with_spin_orbit_eV": 1.93, "magnetic_order": "none"}, "run_times": {"this_property": ["HSE06 single point with band energies, 2 runs (6 atoms): 14 s (16 k-points, bands at 1 k-point) and 26 s (45 k-points, bands at 8 k-points) on 16 vCPUs (Intel Xeon).", "HSE06+SOC single point with band energies (6 atoms, 16 k-points, bands at 1 k-point): 36 s on 16 vCPUs (Intel Xeon).", "Together these used 20 vCPU-minutes."]}}